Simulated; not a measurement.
{"formula": "Cs4NaHg3F12", "space_group": "Im-3m", "property": "Bader charges", "method": {"name": "r²SCAN, with Bader's analysis of the density", "program": "our DFT code", "known_error": "In our tests on over 100 crystals, our DFT code's and VASP's mean charges of an element differed by 0.01 e in the median, and by about 0.3 e at most, in perchlorates, where our DFT code's match a calculation with all the electrons."}, "notes": ["A Bader charge is not an oxidation state: in a salt it's usually smaller, and in an alloy it also counts how the atoms share the space.", "Our own script averages the atoms' charges, and gives any maximum of the density on a bond between two like atoms of a non-metal or metalloid to those atoms.", "Electrons between the atoms, as in an electride, count as an atom's unless the density has a maximum there.", "The values leave out spin–orbit coupling.", "The remaining notes are on the crystal's structure and ground state.", "Without a U, r²SCAN can turn an insulating oxide or halide with moments into a metal.", "r²SCAN can give a metal moments that are too large, or that the real one lacks, and can choose the wrong order."], "caution": "The crystal's structure or ground state is in some doubt; see the notes after the results.", "structure": {"cell": {"a": 9.09}, "sites": [["Cs", "8c", 0.25, 0.25, 0.25], ["Na", "2a", 0, 0, 0], ["Hg", "6b", 0, 0.5, 0.5], ["F", "12d", 0.25, 0, 0.5], ["F", "12e", 0.2595, 0, 0]], "relaxed_in": "r²SCAN", "starting_structure": "a calculated one from the Alexandria database"}, "values": {"mean_charges_e": {"Cs": 0.92, "Na": 0.91, "Hg": 1.39, "F": -0.73}, "mean_basin_volumes_Å3": {"Cs": 33.1, "Na": 8.6, "Hg": 16.6, "F": 15.4}}, "ground_state": {"method": "r²SCAN", "program": "our DFT code", "energy_above_hull_meV_per_atom": 0, "magnetic_order": "ferromagnetic"}, "notes_on_the_results": {"notes": ["The remaining notes are on the crystal's structure and ground state.", "The ground state's Fermi level lies about 0.2 eV below a gap of about 2.5 eV, with 1 hole between them for every 20 atoms. A functional without exact exchange, or a high symmetry, can spread out a carrier that the real crystal traps."]}, "run_times": {"this_property": ["Our DFT code, r²SCAN single point with Bader charges (20 atoms, 7×7×7 k-mesh, spin-polarised): 26 s on 16 vCPUs (Intel Xeon)."]}}